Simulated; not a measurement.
{"formula": "Y6UO12", "space_group": "R-3", "property": "Seebeck coefficient against doping and temperature", "of": {"carriers": "holes"}, "method": {"name": "Boltzmann equation at a constant relaxation time, on HSE06's bands with spin–orbit coupling, as our own script fitted them to its levels and r²SCAN's", "program": "The DFT code and BoltzTraP2 26.3.1", "known_error": "In our only tests with gaps over 1 eV in r²SCAN, on three oxides and TiCoSb, whose gaps reach 2.2 eV, it fell short of all 14 measured coefficients, typically by a third."}, "notes": ["BoltzTraP2 interpolated the bands from 130 k-points that symmetry leaves distinct, and misses further points near the edges by about 1 meV.", "Each mass is that of one parabolic band with as many holes and the same conductivity or Seebeck coefficient.", "The values without an axis are for grains of all orientations side by side.", "While one sign of carrier conducts, the coefficient depends on how the relaxation time changes with energy, and not on its length. The second set of values has scattering in proportion to the density of states, which in doped crystals missed measurements by more, nearly always falling short, and sometimes had the wrong sign.", "Doping only moves the Fermi level in the static crystal's bands, which is crude at 10²¹ per cm³. Phonon drag and polarons are left out, and whether the crystal can be so doped or so heated isn't calculated.", "The remaining notes are on the crystal's structure and ground state.", "Where empty 5f levels set the gap, that in r²SCAN can be far narrower than a hybrid functional's, and we haven't tested it against measurement.", "With spin–orbit coupling a gap in r²SCAN is usually too narrow, so it needn't be nearer the real one than the gap without."], "caution": "Some of these results are doubtful; see the notes after them.", "values": {"net_doping_per_cm3": [1e+18, 1e+19, 1e+20, 1e+21], "seebeck_coefficient_microvolt_per_K": {"300 K": [788, 590, 391, 192], "600 K": [831, 633, 434, 234], "900 K": [856, 658, 459, 260]}, "seebeck_coefficient_with_scattering_by_density_of_states_microvolt_per_K": {"300 K": [774, 576, 379, 188], "600 K": [835, 637, 439, 241], "900 K": [865, 667, 468, 270]}, "seebeck_coefficient_by_axis_microvolt_per_K": {"a": {"300 K": [789, 591, 393, 194], "600 K": [836, 637, 439, 240], "900 K": [862, 663, 465, 266]}, "c": {"300 K": [786, 587, 389, 188], "600 K": [821, 623, 424, 223], "900 K": [843, 644, 446, 245]}}, "conductivity_over_relaxation_time_1e18_per_ohm_m_s": {"300 K": [0.0053, 0.053, 0.52, 4.9], "600 K": [0.0037, 0.037, 0.37, 3.5], "900 K": [0.003, 0.03, 0.29, 2.8]}, "conductivity_over_relaxation_time_by_axis_1e18_per_ohm_m_s": {"a": {"300 K": [0.0054, 0.054, 0.53, 5.0], "600 K": [0.0039, 0.039, 0.39, 3.7], "900 K": [0.0032, 0.032, 0.31, 3.0]}, "c": {"300 K": [0.0051, 0.051, 0.5, 4.7], "600 K": [0.0034, 0.034, 0.34, 3.2], "900 K": [0.0025, 0.025, 0.25, 2.4]}}, "fermi_level_below_the_valence_band_top_eV": {"300 K": [-0.19, -0.13, -0.07, 0.0], "600 K": [-0.42, -0.3, -0.18, -0.05], "900 K": [-0.66, -0.48, -0.3, -0.12]}, "conductivity_mass_in_electron_masses": {"300 K": [5.3, 5.3, 5.4, 5.8], "600 K": [7.5, 7.5, 7.6, 8.0], "900 K": [9.5, 9.5, 9.6, 10]}, "seebeck_mass_in_electron_masses": {"300 K": [9.8, 9.8, 9.7, 9.0], "600 K": [6.8, 6.8, 6.8, 6.4], "900 K": [5.5, 5.5, 5.5, 5.3]}, "highest_power_factor_over_relaxation_time_1e10_W_per_m_K2_s": {"300 K": 18, "600 K": 19, "900 K": 19}, "doping_at_that_power_factor_per_cm3": {"300 K": 1e+21, "600 K": 1e+21, "900 K": 1e+21}, "seebeck_coefficient_at_that_power_factor_microvolt_per_K": {"300 K": 192, "600 K": 234, "900 K": 260}, "gap_of_these_bands_eV": 3.64}, "structure": {"cell": {"a": 9.945, "c": 9.373}, "sites": [["Y", "18f", 0.0376, 0.2511, 0.6417], ["U", "3a", 0, 0, 0], ["O", "18f", 0.03, 0.2205, 0.3978], ["O", "18f", 0.0358, 0.1958, 0.887]], "relaxed_in": "r²SCAN", "starting_structure": "a calculated one from the Materials Project"}, "ground_state": {"method": "r²SCAN", "program": "dft", "energy_above_hull_meV_per_atom": 0, "magnetic_order": "none"}, "notes_on_the_results": {"notes": ["The holes are so heavy that they may hop rather than move in bands, which the calculation assumes.", "The bands are r²SCAN's, corrected by a fit to HSE06's own levels at 36 k-points. Near the edges the fit misses a point that is left out of it by about 4 meV, on average.", "The bands have a gap of 3.64 eV, against a gap of 2.02 eV in r²SCAN with spin–orbit coupling. HSE06 places f bands only roughly, so these results would be unreliable if the narrow f bands of U lay near a band edge, which this calculation doesn't tell.", "Within 0.3 eV of their top, the valence bands have maxima at a point near k = (0.53, 0.23, 0.05) (6 valleys), at Γ (one valley, 0.05 eV lower), at a point near k = (0.35, −0.28, 0.13) (6 valleys, 0.17 eV lower) and at Γ (one valley, 0.29 eV lower). Here k is in the reciprocal axes of the conventional cell. Valleys with a barrier of under 15 meV between them count as one.", "The highest power factor is sought among the dopings of 10¹⁷ to 10²¹ per cm³ that give the coefficient the carriers' own sign, and leave the Fermi level within 0.5 eV of the gap. At 300, 600 and 900 K it is still rising at one of those limits."]}, "run_times": {"this_property": ["r²SCAN+SOC single point with band energies, 4 runs (19 atoms, 54 k-points): from 20 s (bands at 6 k-points) to 54 s (bands at 85 k-points) on 16 vCPUs (Intel Xeon), summing to 2.6 min.", "Gaussian-process model of a hybrid's correction to the bands, 3 runs: 1 s each on 4 vCPUs (AMD EPYC), summing to 3 s.", "HSE06+SOC single point with band energies, 4 runs (19 atoms, 3×3×3 k-mesh, light settings): from 4.9 min (bands at 6 k-points) to 14 min (bands at 9 k-points) on 32 vCPUs, summing to 38 min.", "BoltzTraP2, band interpolation and Boltzmann transport (19 atoms, 16 bands, 130 irreducible k-points): 3 s on 4 vCPUs (AMD EPYC).", "BoltzTraP2, band interpolation and search for valleys (19 atoms, 16 bands, 130 irreducible k-points): 2 s on 4 vCPUs (AMD EPYC).", "Together these used 21 vCPU-hours."]}}